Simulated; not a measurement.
{"series": "Responses to fields and strains: HfO2 with 2n Nd on cation sites and n anion vacancies, in a cell of 32 formula units, stress-free", "what_changes": "the number n", "about": "These values are gathered from the members' own records, and the series may have further members that aren't given here. A pair of members is compared in the methods that have both. The methods disagree on it if two put it in opposite orders, each by more than any stated margin, and it's otherwise too close to tell if one is within that margin. Signs are counted likewise. A percentage is null where the mean size is within the margin. Agreement between methods doesn't show that they're right.", "quantities": [{"quantity": "the polar phase's mean static permittivity", "methods_and_checks": ["DFT, for one domain at 0 K, from structures that the learned potential PET-MAD proposed. Each functional has its own relaxations. Against measurements, the static permittivity of stress-free cells in r²SCAN+rVV10 had errors of −31 to +145% (8 values) in HfO2 and its alloys and −11 to +27% (6 values) in ZrO2 and its alloys."], "members": [{"member": "n = 0 (Hf32O64)", "r²SCAN+rVV10": 20.9, "r²SCAN": 21.6, "PBEsol": 22.3, "LDA": 21.1, "HSE06": 20.8}, {"member": "n = 1 (Hf30Nd2O63)", "r²SCAN+rVV10": 21.6, "r²SCAN": 22.4, "PBEsol": 22.9, "LDA": 21.7, "HSE06": 21.6}, {"member": "n = 2 (Hf28Nd4O62)", "note": "In every method the polar cell lies 34 to 37% of the way from the pure phase to the tetragonal phase, so its piezoelectric constants can be far from an undistorted one's.", "r²SCAN+rVV10": 24.0, "r²SCAN": 25.0, "PBEsol": 25.6, "LDA": 24.2, "HSE06": 24.2}, {"member": "n = 3 (Hf26Nd6O61)", "note": "In every method the polar cell lies 30 to 34% of the way from the pure phase to the tetragonal phase, so its piezoelectric constants can be far from an undistorted one's.", "r²SCAN+rVV10": 22.9, "r²SCAN": 23.9, "PBEsol": 24.5, "LDA": 22.9, "HSE06": 23.2}], "agreement": {"margin": 0.2, "all methods": {"on_each_member's_sign": {"agree": 4, "disagree": 0}, "on_each_pair's_order": {"agree": 6, "disagree": 0}}, "r²SCAN against r²SCAN+rVV10": {"on_each_member's_sign": {"agree": 4, "disagree": 0}, "on_each_pair's_order": {"agree": 6, "disagree": 0}, "mean_difference": 0.875, "mean_absolute_difference_as_percent_of_the_mean_size": 3.9, "mean_absolute_difference_in_changes_between_members_as_percent_of_their_mean_size": 10.4}, "PBEsol against r²SCAN+rVV10": {"on_each_member's_sign": {"agree": 4, "disagree": 0}, "on_each_pair's_order": {"agree": 6, "disagree": 0}, "mean_difference": 1.48, "mean_absolute_difference_as_percent_of_the_mean_size": 6.6, "mean_absolute_difference_in_changes_between_members_as_percent_of_their_mean_size": 10.4}, "LDA against r²SCAN+rVV10": {"on_each_member's_sign": {"agree": 4, "disagree": 0}, "on_each_pair's_order": {"agree": 6, "disagree": 0}, "mean_difference": 0.125, "mean_absolute_difference_as_percent_of_the_mean_size": 0.6, "mean_absolute_difference_in_changes_between_members_as_percent_of_their_mean_size": 6.6}, "HSE06 against r²SCAN+rVV10": {"on_each_member's_sign": {"agree": 4, "disagree": 0}, "on_each_pair's_order": {"agree": 6, "disagree": 0}, "mean_difference": 0.1, "mean_absolute_difference_as_percent_of_the_mean_size": 0.7, "mean_absolute_difference_in_changes_between_members_as_percent_of_their_mean_size": 13.2}}}, {"quantity": "the polar phase's e33, in C/m²", "methods_and_checks": ["DFT, for one domain at 0 K, from structures that the learned potential PET-MAD proposed. Each functional has its own relaxations. Signs are for an axis along the polarisation, as counted from the fluorite structure. This quantity wasn't checked against measurements in HfO2 or ZrO2."], "members": [{"member": "n = 0 (Hf32O64)", "r²SCAN+rVV10": -1.4, "r²SCAN": -1.27, "PBEsol": -1.34, "LDA": -1.47, "HSE06": -1.3}, {"member": "n = 1 (Hf30Nd2O63)", "r²SCAN+rVV10": -1.49, "r²SCAN": -1.37, "PBEsol": -1.42, "LDA": -1.57, "HSE06": -1.37}, {"member": "n = 2 (Hf28Nd4O62)", "note": "In every method the polar cell lies 34 to 37% of the way from the pure phase to the tetragonal phase, so its piezoelectric constants can be far from an undistorted one's.", "r²SCAN": -0.45, "PBEsol": -0.28, "LDA": -0.31, "HSE06": -0.43}, {"member": "n = 3 (Hf26Nd6O61)", "note": "In every method the polar cell lies 30 to 34% of the way from the pure phase to the tetragonal phase, so its piezoelectric constants can be far from an undistorted one's.", "r²SCAN": -0.73, "PBEsol": -0.76, "LDA": -0.83, "HSE06": -0.73}]}, {"quantity": "the polar phase's d33 with its plane clamped, in pm/V", "methods_and_checks": ["DFT, for one domain at 0 K, from structures that the learned potential PET-MAD proposed. Each functional has its own relaxations. Signs are for an axis along the polarisation, as counted from the fluorite structure. This quantity wasn't checked against measurements in HfO2 or ZrO2."], "members": [{"member": "n = 0 (Hf32O64)", "r²SCAN+rVV10": -3.42, "r²SCAN": -3.1, "PBEsol": -3.42, "LDA": -3.64, "HSE06": -3.11}, {"member": "n = 1 (Hf30Nd2O63)", "r²SCAN+rVV10": -4.0, "r²SCAN": -3.64, "PBEsol": -3.96, "LDA": -4.22, "HSE06": -3.57}, {"member": "n = 2 (Hf28Nd4O62)", "note": "In every method the polar cell lies 34 to 37% of the way from the pure phase to the tetragonal phase, so its piezoelectric constants can be far from an undistorted one's.", "r²SCAN": -1.13, "PBEsol": -0.72, "LDA": -0.77, "HSE06": -1.1}, {"member": "n = 3 (Hf26Nd6O61)", "note": "In every method the polar cell lies 30 to 34% of the way from the pure phase to the tetragonal phase, so its piezoelectric constants can be far from an undistorted one's.", "r²SCAN": -2.1, "PBEsol": -2.25, "LDA": -2.33, "HSE06": -2.05}]}, {"quantity": "the tetragonal phase's mean static permittivity", "methods_and_checks": ["DFT, for one domain at 0 K, from structures that the learned potential PET-MAD proposed. Each functional has its own relaxations. Against measurements, the static permittivity of stress-free cells in r²SCAN+rVV10 had errors of −31 to +145% (8 values) in HfO2 and its alloys and −11 to +27% (6 values) in ZrO2 and its alloys."], "members": [{"member": "n = 0 (Hf32O64)", "r²SCAN+rVV10": 79.6, "r²SCAN": 122.1, "PBEsol": 85.4, "LDA": 56.2, "HSE06": 81.3}, {"member": "n = 1 (Hf30Nd2O63)", "note": "In every method the tetragonal cell has distorted with the cell's own period, and only 50% of the Hf and Zr that could have eight bonds keep them. That can halve its permittivity.", "r²SCAN+rVV10": 37.5, "r²SCAN": 45.5, "PBEsol": 40.5, "LDA": 35.4, "HSE06": 37.7}, {"member": "n = 2 (Hf28Nd4O62)", "note": "In r²SCAN+rVV10 and PBEsol the tetragonal cell has distorted with the cell's own period, and only 62 to 67% of the Hf and Zr that could have eight bonds keep them. That can halve its permittivity. In r²SCAN+rVV10 the tetragonal cell would deform if it were wholly free, so its permittivity is only that of a held cell. The other methods weren't tested for that. The tetragonal phase's ions don't respond linearly to fields of ±1 MV/cm in r²SCAN+rVV10, so its linear values may hold only for much smaller ones.", "LDA": 35.6}, {"member": "n = 3 (Hf26Nd6O61)", "note": "In r²SCAN+rVV10 it's nearer to the cubic phase than to the tetragonal one. In every method the tetragonal cell has distorted with the cell's own period, and only 31 to 37% of the Hf and Zr that could have eight bonds keep them. That can halve its permittivity.", "r²SCAN+rVV10": 29.1, "r²SCAN": 28.4, "PBEsol": 31.7, "LDA": 28.2, "HSE06": 27.6}]}, {"quantity": "the monoclinic phase's mean static permittivity", "methods_and_checks": ["DFT, for one domain at 0 K, from structures that the learned potential PET-MAD proposed. Each functional has its own relaxations. Against measurements, the static permittivity of stress-free cells in r²SCAN+rVV10 had errors of −31 to +145% (8 values) in HfO2 and its alloys and −11 to +27% (6 values) in ZrO2 and its alloys."], "members": [{"member": "n = 0 (Hf32O64)", "r²SCAN+rVV10": 17.3, "r²SCAN": 17.6, "PBEsol": 18.2, "LDA": 17.5, "HSE06": 17.0}, {"member": "n = 1 (Hf30Nd2O63)", "r²SCAN+rVV10": 17.7, "r²SCAN": 18.1, "PBEsol": 18.6, "LDA": 17.8, "HSE06": 17.4}, {"member": "n = 2 (Hf28Nd4O62)", "r²SCAN+rVV10": 17.8, "r²SCAN": 18.3, "PBEsol": 18.7, "LDA": 17.7, "HSE06": 17.6}, {"member": "n = 3 (Hf26Nd6O61)", "r²SCAN+rVV10": 18.5, "r²SCAN": 18.7, "PBEsol": 19.2, "LDA": 18.4, "HSE06": 17.9}], "agreement": {"margin": 0.2, "all methods": {"on_each_member's_sign": {"agree": 4, "disagree": 0}, "on_each_pair's_order": {"agree": 4, "disagree": 0, "too_close_to_tell": 2}}, "r²SCAN against r²SCAN+rVV10": {"on_each_member's_sign": {"agree": 4, "disagree": 0}, "on_each_pair's_order": {"agree": 5, "disagree": 0, "too_close_to_tell": 1}, "mean_difference": 0.35, "mean_absolute_difference_as_percent_of_the_mean_size": 2.0, "mean_absolute_difference_in_changes_between_members_as_percent_of_their_mean_size": 27.0}, "PBEsol against r²SCAN+rVV10": {"on_each_member's_sign": {"agree": 4, "disagree": 0}, "on_each_pair's_order": {"agree": 5, "disagree": 0, "too_close_to_tell": 1}, "mean_difference": 0.85, "mean_absolute_difference_as_percent_of_the_mean_size": 4.8, "mean_absolute_difference_in_changes_between_members_as_percent_of_their_mean_size": 16.2}, "LDA against r²SCAN+rVV10": {"on_each_member's_sign": {"agree": 4, "disagree": 0}, "on_each_pair's_order": {"agree": 4, "disagree": 0, "too_close_to_tell": 2}, "mean_difference": 0.025, "mean_absolute_difference_as_percent_of_the_mean_size": 0.7, "mean_absolute_difference_in_changes_between_members_as_percent_of_their_mean_size": 29.7}, "HSE06 against r²SCAN+rVV10": {"on_each_member's_sign": {"agree": 4, "disagree": 0}, "on_each_pair's_order": {"agree": 5, "disagree": 0, "too_close_to_tell": 1}, "mean_difference": -0.35, "mean_absolute_difference_as_percent_of_the_mean_size": 2.0, "mean_absolute_difference_in_changes_between_members_as_percent_of_their_mean_size": 32.4}}}]}